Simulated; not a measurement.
{"formula": "NbSiAs", "space_group": "P4/nmm", "property": "surface energy and work function", "of": {"face": "(1 0 0)", "termination": "NbSiAs, with NbSiAs at 1.75 Å beneath it as cut"}, "method": {"name": "r²SCAN on a slab", "program": "dft", "known_error": "In our r²SCAN tests, work functions were 0.2 eV too low on average and up to 0.7 (37 faces of 16 crystals), and five elements' mean surface energies within 21% of measurement; compounds' are untested."}, "notes": ["The surface stress is rough: in our test on one face of a metal, it went from 0.8 to 1.9 N/m with the mesh and the thickness.", "The cut breaks 14.4 Nb–As (2.69 Å), 7.2 Nb–Nb (3.50 Å), 7.2 Nb–Si (2.67 Å) and 7.2 Si–Si (2.48 Å) bonds per nm², besides 7.2 As–As (3.06 Å) contacts, for the two new faces together.", "The slab is bare and stoichiometric. A learned potential (PET-OMat) chose its cut and starting positions, from which r²SCAN relaxed it. A reconstruction may have been missed, and no other thickness was tried."], "values": {"surface_energy_J_per_m2": 1.96, "work_function_eV": 4.46, "tensile_surface_stress_averaged_over_directions_N_per_m": 0.9, "outer_atoms_move_out_from_slab_middle_A": {"Nb": -0.16, "Si": -0.02, "As": -0.12}}, "structure": {"origin_choice": 2, "cell": {"a": 3.503, "c": 7.922}, "sites": [["Nb", "2c", 0.25, 0.25, 0.2542], ["Si", "2a", 0.75, 0.25, 0], ["As", "2c", 0.25, 0.25, 0.6134]], "relaxed_in": "r²SCAN", "starting_structure": "a measured one from the Crystallography Open Database", "slab": {"atoms": 24, "thickness_A": 14.0, "surface_cell": {"a": 3.5, "b": 7.92, "gamma": 90.0}}}, "ground_state": {"method": "r²SCAN", "program": "dft", "energy_above_hull_meV_per_atom": 0, "magnetic_order": "none"}, "notes_on_the_results": {"notes": ["Another cut of this face gives 2.05 J/m²."]}, "run_times": {"this_property": ["The learned potential PET-OMat, first guess at the structure, which DFT may not use (6 atoms): 7 s on 4 vCPUs (Intel Xeon).", "The learned potential PET-OMat, screening and relaxations of candidate slabs, 3 runs (at most 112 atoms): from 32 s (1 face) to 2.4 min (12 faces) on 16 vCPUs, summing to 3.6 min.", "r²SCAN relaxation in a fixed cell (12 atoms, 121 k-points, cell with vacuum, 3 steps): 10 s on 4 vCPUs (AMD EPYC 9R45).", "r²SCAN relaxation in a fixed cell, 3 runs (cell with vacuum): from 27 s (24 atoms, 55 k-points, 6 steps) to 87 s (48 atoms, 33 k-points, 6 steps) on 16 vCPUs (AMD EPYC), summing to 2.4 min.", "r²SCAN single point, 4 runs: from 16 s (12 atoms, 256 k-points, cell with vacuum) to 56 s (6 atoms, 2,352 k-points) on 4 vCPUs, summing to 1.8 min.", "r²SCAN single point, 4 runs: from 20 s (12 atoms, 1,216 k-points) to 2.0 min (48 atoms, 64 k-points, cell with vacuum) on 16 vCPUs (AMD EPYC), summing to 3.6 min.", "Together these used 2.7 vCPU-hours.", "These runs were for 4 cuts of its faces together."]}}